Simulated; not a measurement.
{"formula": "TiNiZnIn", "space_group": "F-43m", "property": "optical response and colour of a metal", "method": {"name": "r²SCAN", "program": "dft", "known_error": "In our tests on 21 metals, its reflectance near 633 nm missed the measured one by 4 percentage points in the median, but by 19 to 28 in copper, TiN and AuAl₂, and in an earlier test by 38 in VN."}, "notes": ["The spectrum is that of independent particles, without local fields or spin–orbit coupling. The free electrons' damping isn't calculated, but taken as 0.1 eV. The transitions between bands are smeared by 0.1 eV, and their lifetimes, which would smooth peaks and dips, are left out.", "A reflectance is a flat surface's at normal incidence, and the colour is that of its mirror reflection in daylight. They and ε are means over polarisations. The film is free-standing and has that mean ε, and the sunlight is AM1.5G. The sphere is far smaller than the wavelength, and a value for a range is a mean over photon energy. The dip is the lowest clear local minimum from 390 to 750 nm, and its place is only rough.", "The lowest plasmon is taken as the first energy at which ε₁ rises through zero with an ε₂ under 2, or under 5 if that zero is sharp. The strongest peak of energy loss can lie far higher. Over 8 eV ε₁ often grazes zero, so the plasmon can be many eV wide, and another zero could have counted. Its energy hasn't been tested against measurement."], "values": {"unscreened_plasma_energy_of_free_electrons_eV": 4.22, "lowest_plasmon_eV": 13.75, "interband_onset_eV": null, "reflectance_percent": {"450 nm": 49, "550 nm": 45, "633 nm": 42, "650 nm": 43}, "permittivity_at_633_nm": {"ε1": 6.3, "ε2": 14}, "dip_in_reflectance": {"wavelength_nm": 610, "reflectance_percent": 41}, "interband_ε2": {"0.5 eV": 5.2, "0.75 eV": 14, "1 eV": 26, "1.25 eV": 30, "1.5 eV": 18, "2 eV": 13, "3 eV": 15, "5 eV": 11}, "colour_CIELAB": {"L*": 72, "a*": -2, "b*": -4, "C*": 5}, "sunlight_absorbed_by_an_opaque_piece_percent": 50, "daylight_through_a_10_nm_film_percent": 28, "absorption_of_a_small_sphere_in_water_um2_per_um3": {"400 to 700 nm": 11, "700 to 1350 nm": 5.9}, "mean_interband_ε2_from_800_to_2500_nm": 20}, "structure": {"cell": {"a": 6.217}, "sites": [["Ti", "4a", 0, 0, 0], ["Ni", "4c", 0.25, 0.25, 0.25], ["Zn", "4d", 0.75, 0.75, 0.75], ["In", "4b", 0.5, 0.5, 0.5]], "relaxed_in": "r²SCAN", "starting_structure": "a calculated one from the Open Quantum Materials Database"}, "ground_state": {"method": "r²SCAN", "program": "dft", "energy_above_hull_meV_per_atom": 100, "magnetic_order": "none"}, "notes_on_the_results": {"notes": ["The mean ε₁ first rises through zero at 0.67 eV, but with an ε₂ of 13 that is too damped to count as a plasmon. The lowest zero that is sharp, or has little loss, is the plasmon at 13.75 eV.", "Up to 8 eV, the mean ε₂ of the transitions between bands has local peaks of 30 at 1.2 eV, 20 at 2.6 eV, 21 at 3.4 eV and 13 at 5.7 eV. It is already over 1 at 0.3 eV, the lowest energy that is looked at, so no onset is given. A clear window, in which it stays under 1 just above the plasmon, is looked for only where the plasmon lies under 5 eV.", "Between 0.5 and 5 eV, a small sphere of it in water absorbs with its most prominent peak at 2.84 eV, where its cross-section for each volume is 17 μm² per μm³ and ε is 3.3 + 15i. By 5 eV that cross-section has risen further, to 46. The sphere's plasmon needs ε₁ near −3.5 and a small ε₂."]}, "run_times": {"this_property": ["r²SCAN single point with independent-particle optics (4 atoms, 1,024 k-points, 58 bands, k·p interpolation between the k-points): 30 s on 4 vCPUs (Intel Xeon)."]}}